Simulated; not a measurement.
{"formula": "O", "space_group": "Fmmm", "property": "band gap", "method": {"name": "HSE06, without phonons or spin–orbit coupling", "program": "dft", "known_error": "In our tests on crystals of molecules or rare-gas atoms, HSE06's gap was 2 to 4.6 eV narrower than our G₀W₀'s and 3.8 narrower than one measured band gap, though 0.3 above one edge of absorption."}, "notes": ["Whether the gap is direct is judged in the zone of the magnetic cell, which is twice as large as the crystal's primitive cell and folds its bands.", "The remaining notes are on the crystal's structure and ground state.", "r²SCAN+rVV10 can choose the wrong magnetic order, or give one to a crystal that really has none."], "values": {"band_gap_eV": 4.37, "gap_type": "direct", "least_direct_gap_eV": 4.37, "sizes_of_the_largest_moments_within_atomic_spheres_μB": {"O": 0.55}}, "structure": {"cell": {"a": 3.337, "b": 4.446, "c": 7.377}, "sites": [["O", "8i", 0, 0, 0.0817]], "relaxed_in": "r²SCAN+rVV10", "starting_structure": "a calculated one from the Materials Project"}, "ground_state": {"method": "r²SCAN+rVV10", "program": "dft", "energy_above_hull_meV_per_atom": 0, "band_gap_eV": 2.48, "magnetic_order": "antiferromagnetic"}, "notes_on_the_results": {"notes": ["The remaining notes are on the crystal's structure and ground state.", "The crystal's relaxation began in space group C2/m with 2 atoms in the primitive cell, and ended within 0.03 Å of the higher symmetry of space group Fmmm."]}, "run_times": {"this_property": ["HSE06 single point with band energies (4 atoms, 140 k-points, bands at 9 k-points, spin-polarised): 12 s on 16 vCPUs (Intel Xeon)."]}}